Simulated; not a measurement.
{"formula": "Ba5Y8Ni4O21", "space_group": "I4/m", "property": "magnetic ground state among collinear orders", "method": {"name": "r²SCAN+U (U = 2.4 eV on Ni)", "program": "dft", "known_error": "On oxides and halides with a U in our tests, it told rightly whether a magnet has a net moment or is an antiferromagnet in 158 of 184, missed measured ordered moments by 0.3 μB on average, and gave an order to 10 of 11 that really have none. Its competing phases and elements may have used any of our builds. Put on one zero, their energies agreed within 0.13 meV per atom in nine of ten, but about one magnetic run in fifty ended in another state."}, "notes": ["The moments are spins alone, and a site's is that within a sphere whose radius is about 0.4 of its atom's shortest bond.", "A label such as O2 counts that element's sites, in the structure's order.", "In our tests on oxides of divalent Mn or Ni, the gap in r²SCAN with a U was mostly too narrow, by up to 1.8 eV."], "caution": "Some of these results are doubtful; see the notes after them.", "values": {"magnetic_order": "ferrimagnetic", "kind_of_order_is_decided_in_this_method": false, "net_moment_μB_per_formula_unit": 4.0, "magnetisation_T": 0.087, "site_moments_μB": {"Ni": [1.61, -1.61], "O2": [0.07, -0.07], "O3": [0.05, -0.04], "O4": [0.05, -0.05]}, "list_of_orders": [{"order": "spins opposed in all of the Ni–Ni pairs at 4.82 Å, all at 5.69 Å and half at 6.41 Å", "energy_meV_per_magnetic_atom": -0.6}, {"order": "spins opposed in half of the Ni–Ni pairs at 4.82 Å, all at 5.69 Å and half at 6.41 Å", "energy_meV_per_magnetic_atom": -0.6}, {"order": "spins opposed in none of the Ni–Ni pairs at 4.82 Å, all at 5.69 Å and half at 6.41 Å", "energy_meV_per_magnetic_atom": -0.4}, {"order": "spins opposed in half of the Ni–Ni pairs at 4.82 Å, none at 5.69 Å and none at 6.41 Å", "energy_meV_per_magnetic_atom": -0.3}, {"order": "the ground state's order (spins opposed in half of the Ni–Ni pairs at 4.82 Å, none at 5.69 Å and half at 6.41 Å)", "energy_meV_per_magnetic_atom": -0.1}, {"order": "parallel spins", "energy_meV_per_magnetic_atom": 0}]}, "structure": {"cell": {"a": 13.708, "c": 5.694}, "sites": [["Ba", "2a", 0, 0, 0], ["Ba", "8h", 0.1377, 0.4624, 0], ["Y", "8h", 0.1667, 0.7502, 0], ["Y", "8h", 0.3562, 0.5882, 0], ["Ni", "8h", 0.0406, 0.2454, 0], ["O", "2b", 0, 0, 0.5], ["O", "8h", 0.0367, 0.6308, 0], ["O", "16i", 0.0476, 0.8213, 0.2486], ["O", "16i", 0.1466, 0.2593, 0.2448]], "relaxed_in": "r²SCAN+U (U = 2.4 eV on Ni)", "starting_structure": "a guess, made by putting other elements into another crystal's structure, and relaxing or resizing it with learned potentials"}, "ground_state": {"method": "r²SCAN+U", "program": "dft", "energy_above_hull_meV_per_atom": 0}, "notes_on_the_results": {"notes": ["By their coarse meshes of k-points, the list's energies can be several meV off.", "The lowest orders that were compared lie within 1 meV per magnetic atom of each other, so in this method the crystal would order only below about 10 K, if at all, unless other pairs of spins couple more strongly.", "The magnetic order is undecided, since the lowest states are too close to rank with confidence. One of them has opposed spins and no net moment, and the values are for another. Spins are opposed in half of the Ni–Ni pairs at 4.82 Å and in none at 5.69 Å.", "No state is clearly lower than this one, of those found from 12 collinear starts. The list's distances and energies, per Ni, are from rougher runs with fewer k-points, on the structure relaxed from parallel spins. With the full k-points, and relaxed only where that promised a gain, this state lies 0.1 meV per Ni below parallel spins. Relaxing this order promised next to no gain, so its structure is the one to which the parallel start relaxed. The gap depends on the order: in r²SCAN+U and on the same k-points, another state, with opposed spins and no net moment, has a gap that is 0.32 eV wider. In the rougher runs, an opposed order at −0.6 meV per Ni has a gap in r²SCAN+U that is 0.44 eV wider than parallel spins'. The list leaves out further states, from −0.2 up."]}}